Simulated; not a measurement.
{"formula": "Sc2NH2", "space_group": "P-3m1", "property": "orbital make-up of the electronic states", "method": {"name": "r²SCAN, with Löwdin's projections of the states", "program": "our DFT code", "known_error": "In our tests on 61 crystals, our DFT code and VASP agreed within 0.05 eV on a centre and 1 point on a share nine times in ten, but another choice of orbitals often changes a share by 10 to 60% of itself, and typically moves a centre by 0.1 eV, or by 0.3 for an early metal's d and 0.7 for a metal's p."}, "notes": ["Our DFT code projects the states on free atoms' orbitals, made orthogonal by Löwdin's method, and our own script averages over energy, so counts and shares are approximate.", "A shell's centre is the mean energy of the middle 80% of its filled states, over all its element's atoms, and its marks are the means around their 10% and 90% points. Its count includes its share of the bonds, so a formally empty shell has one too.", "What a shell has below the lowest energy that is counted, as in the 2s bands of N, O and F, is left out, so its count can be short.", "Energies are from the Fermi level, and states are counted down to −12 eV. A shell may have gaps between its marks, so its centre is a mean and needn't be a level. Weight in a distant band can pull a mark far out, and the centre too.", "Densities of states are of both spins, and are converged to about 5%, except beside narrow peaks and in dips. Those at the Fermi level are averaged over about 0.1 eV, so beside a steep edge they take in its tail.", "The rest of the states lies in shells that aren't named, such as most elements' outer s, or in no orbital, as between the atoms. Most metals' empty p shells aren't projected on, so their neighbours' counts and shares take in part of that weight.", "The d shell of Sc is wide enough to take in part of the neighbours' states, so its weight in the filled states and at the Fermi level can be too high."], "values": {"filled_shells": {"Sc 3d": {"electrons_per_atom": 1.7, "centre_eV": -3.28, "lower_mark_eV": -5.8, "upper_mark_eV": -0.3}, "N 2p": {"electrons_per_atom": 4.2, "centre_eV": -3.78, "lower_mark_eV": -5.1, "upper_mark_eV": -3.2}, "H 1s": {"electrons_per_atom": 1.3, "centre_eV": -5.4, "lower_mark_eV": -7.3, "upper_mark_eV": -3.4}}, "states_at_the_fermi_level_per_eV_per_atom": 0.3, "mean_states_per_eV_per_atom_in_ranges_from_the_fermi_level": {"−1.5 to 0 eV": 0.14, "−0.3 to 0 eV": 0.27, "0 to 0.3 eV": 0.28, "0 to 1.5 eV": 0.18}, "shares_at_the_fermi_level_percent": {"Sc 3d": 91, "N 2p": 3, "H 1s": 1, "the rest": 5}, "states_at_the_fermi_level_per_eV_per_atom_of_its_element": {"Sc 3d": 0.68, "N 2p": 0.043, "H 1s": 0.005}}, "structure": {"cell": {"a": 3.252, "c": 5.357}, "sites": [["Sc", "2d", "1/3", "2/3", 0.2314], ["N", "1a", 0, 0, 0], ["H", "2d", "1/3", "2/3", 0.6145]], "relaxed_in": "r²SCAN", "starting_structure": "a calculated one, made by putting other elements into a structure from the Materials Project or the Crystallography Open Database and relaxing it with the learned potential PET-OMat"}, "ground_state": {"method": "r²SCAN", "program": "our DFT code", "energy_above_hull_meV_per_atom": 5, "magnetic_order": "none"}, "notes_on_the_results": {"notes": ["Within 1.5 eV of the Fermi level the density of states, per eV and atom and averaged over about 0.1 eV, is highest (0.32) at the upper end of that range. Within 1.5 eV of the Fermi level it is lowest (0.008) at −1.20 eV."]}, "run_times": {"this_property": ["Our DFT code, r²SCAN single point with density of states (5 atoms, 1,183 k-points, 6,348-point k-mesh for the density of states): 7 s on 4 vCPUs (AMD EPYC)."]}}